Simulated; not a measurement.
{"formula": "SrPdGe2", "space_group": "Cmcm", "property": "relaxed structure and formation energy", "method": {"name": "r²SCAN", "program": "dft", "known_error": "On alloys and other crystals with few anions or none in our tests, it missed measured formation enthalpies by 0.05 eV per atom and volumes by 1.5% on average. Its competing phases and elements may have used any of our builds. Put on one zero, their energies agreed within 0.13 meV per atom in nine of ten, but about one magnetic run in fifty ended in another state."}, "notes": ["A learned potential took the relaxation's first steps, and DFT finished it. No distortion of lower symmetry was looked for, except any that an order of spins or orbitals brings, so the crystal may be unstable against one.", "The hull is built from a list of measured and predicted phases of these elements, in the same method. Most of those were relaxed by a learned potential and then loosely by DFT, which in a few left the potential's cell as it was.", "In our tests the cohesive energies of 22 transition metals missed by 0.4 eV per atom on average, and a compound carries its elements' errors in proportion.", "The states at the Fermi level are averaged over about 0.1 eV.", "A label such as Ge1 counts that element's sites, in the structure's order.", "The formation energy is relative to fcc Sr (ferromagnetic in r²SCAN, unlike the real metal; the moments lower that metal by about 8 meV per Sr atom), fcc Pd (ferromagnetic in r²SCAN, unlike the real metal; the moments lower that metal by about 10 meV per Pd atom) and diamond Ge.", "Our list of phases has no other structure of this formula, so none was compared."], "values": {"formation_energy_eV_per_atom": -0.668, "energy_above_hull_meV_per_atom": 18, "cohesive_energy_eV_per_atom": 4.08, "band_gap_eV": 0.0, "states_at_fermi_level_per_eV_per_atom": 0.44, "unenhanced_sommerfeld_coefficient_mJ_per_K2_per_mol_of_atoms": 1.05, "density_g_per_cm3": 6.48, "volume_Å3_per_atom": 21.73, "magnetic_order": "none", "dimensions_of_bonding": 3, "is_polar": false, "nearest_neighbours_Å": {"Pd–Ge": 2.51, "Sr–Ge": 3.33}, "neighbours": {"Sr": "10 Ge (6 at 3.33, 2 at 3.46 and 2 at 3.48 Å) and 4 Pd at 3.35 Å", "Pd": "5 Ge (3 at 2.51 and 2 at 2.61 Å) and 4 Sr at 3.35 Å", "Ge1": "1 Pd at 2.51 Å, 2 Ge at 2.55 Å and 6 Sr (4 at 3.33 and 2 at 3.48 Å)", "Ge2": "4 Pd (2 at 2.51 and 2 at 2.61 Å), 4 Ge at 3.10 Å and 4 Sr (2 at 3.33 and 2 at 3.46 Å)"}, "lowest_mixture_of_other_formulas": [{"formula": "Sr2PdGe3", "space_group": "Fmmm", "share_of_atoms": 0.375, "formation_energy_eV_per_atom": -0.753, "structure_is_from": "Alexandria"}, {"formula": "SrPd2Ge2", "space_group": "I4/mmm", "share_of_atoms": 0.312, "formation_energy_eV_per_atom": -0.731, "structure_is_from": "the Materials Project"}, {"formula": "SrPdGe3", "space_group": "I4mm", "share_of_atoms": 0.312, "formation_energy_eV_per_atom": -0.561, "structure_is_from": "the Materials Project"}], "energy_above_that_mixture_meV_per_atom": 18}, "structure": {"cell": {"a": 4.518, "b": 18.153, "c": 4.239}, "sites": [["Sr", "4c", 0, 0.1071, 0.25], ["Pd", "4c", 0, 0.3229, 0.25], ["Ge", "4c", 0, 0.4609, 0.25], ["Ge", "4c", 0, 0.7513, 0.25]], "relaxed_in": "r²SCAN", "before_relaxation": {"source": "a calculated one from the Alexandria database", "space_group": "Cmcm", "cell": {"a": 4.537, "b": 18.223, "c": 4.309}, "sites": [["Sr", "4c", 0, 0.1063, 0.25], ["Pd", "4c", 0, 0.3233, 0.25], ["Ge", "4c", 0, 0.4613, 0.25], ["Ge", "4c", 0, 0.7513, 0.25]]}}, "notes_on_the_results": {"notes": ["The relaxed crystal is itself among the listed phases, one built by analogy with a form of SrNiGe₂.", "No lower state came from starting with parallel or opposed spins."]}, "run_times": {"relaxation_and_ground_state": ["The learned potential PET-MAD, first guess at the structure, which DFT may not use (8 atoms): 11 s on 4 vCPUs (AMD EPYC).", "r²SCAN single point, 8 runs (8 atoms): from 10 s (48 k-points, spin-polarised) to 24 s (512 k-points) on 4 vCPUs (AMD EPYC), summing to 1.9 min.", "r²SCAN single point, 4 runs (16 atoms, spin-polarised, light settings): from 11 s to 17 s (both of those: 98 k-points) on 16 vCPUs (AMD EPYC), summing to 59 s.", "r²SCAN relaxation (8 atoms, 192 k-points, 5 steps): 10 s on 16 vCPUs (AMD EPYC).", "r²SCAN single point with band energies (8 atoms, 270 k-points, bands at 238 k-points): 10 s on 16 vCPUs (AMD EPYC).", "Together these used 29 vCPU-minutes."]}}